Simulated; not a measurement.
{"formula": "Y3Au3Sb4", "space_group": "I-43d", "property": "point defect", "of": {"defect": "Ho on Y's site"}, "method": {"name": "HSE06 supercell at one k-point, with the atoms held where r²SCAN left them after a search in PBEsol, and corrected for its size, with the 4f electrons of Ho held in the core, as many as Ho³⁺ has", "program": "VASP 6.6.1, with our DFT code for the band gap and the permittivities, and pydefect 0.10.1 for the correction", "known_error": "This sort of defect wasn't checked systematically, but donors' levels deeper than 0.1 eV were 0.3 eV from measured ones on average, and anion vacancies' 0.5 eV; any level at which the 4f shell of Ho gains or loses an electron is missing, and so is any charge that needs one."}, "notes": ["The 4f electrons of Ho are held in the core, so any band edge, level or trapping that they would bring is left out.", "An electron that might trap itself beside it wasn't sought. Only the nearest neighbours are listed, so longer bonds may be left out."], "caution": "The crystal's structure or ground state is in some doubt; see the notes after the results.", "values": {"host_band_gap_eV": 0.97, "stable_charges": [0], "transition_levels": []}, "structure": {"cell": {"a": 9.908}, "sites": [["Y", "12a", 0.375, 0, 0.25], ["Au", "12b", 0.875, 0, 0.25], ["Sb", "16c", 0.0867, 0.0867, 0.0867]], "relaxed_in": "r²SCAN", "starting_structure": "a measured one from the Crystallography Open Database"}, "ground_state": {"method": "r²SCAN", "program": "our DFT code", "energy_above_hull_meV_per_atom": 0, "magnetic_order": "none"}, "notes_on_the_results": {"notes": ["Charges from +2 to −2 were calculated, in a supercell of 60 atoms whose images lie 9.9 Å apart. There, at one mean-value k-point, away from Γ, VASP relaxed 15 defect structures with PBEsol, and then, with r²SCAN, the best at each charge that the defect held. A relaxation stops, often at its first step in the second functional, once it is predicted to gain under 4 meV more in the first or 8 meV in the second, and that gain is counted. One that runs out of steps may have up to 50 meV left. The size correction (after Kumagai and Oba) uses a static permittivity of 31.", "VASP then ran HSE06 on one of the defect's structures and on the perfect cell, with the atoms held. Those are the states that were stable in r²SCAN or might become so, and the hybrid hasn't tested any other charge. The valence-band top is the perfect cell's highest level, moved by r²SCAN's step from its k-point to the true top, and the gap of 1.0 eV is HSE06's by our DFT code. These values leave out spin–orbit coupling, which narrows the ground state's gap by 0.07 eV.", "The defect is neutral at every Fermi level, with no level found in the gap. No positive state was found to be stable in the gap. No negative state was found to be stable in the gap.", "Counting from the valence-band top, the study from r²SCAN's energies, in the same gap, has no level in the gap.", "At a charge of 0, it has 4 Au at 3.02 Å and 8 Sb at 3.36 to 3.48 Å, where Y had 4 Au at 3.03 Å and 8 Sb at 3.39 to 3.47 Å.", "The remaining notes are on the crystal's structure and ground state.", "Without spin–orbit coupling, a narrow gap in r²SCAN of a compound of Sb, Te, Hg or Tl can be too wide as well as too narrow."]}, "run_times": {"this_property": ["Our DFT code, r²SCAN single point (20 atoms, 3×3×3 k-mesh): 10 s on 4 vCPUs (AMD EPYC).", "Our DFT code, HSE06 single point with band energies (20 atoms, 32 k-points, bands at 1 k-point): 2.7 min on 16 vCPUs (AMD EPYC).", "Our DFT code, r²SCAN single point with band energies (20 atoms, 32 k-points, bands at 4 k-points): 15 s on 4 vCPUs (AMD EPYC).", "Our DFT code, r²SCAN DFPT Γ-point phonons, permittivity and Born charges with their ground state (20 atoms, 4×4×4 k-mesh, further k-points of its own for the field's response): 4.9 min on 16 vCPUs (AMD EPYC).", "pydefect, finite-size charge corrections, 12 runs: 2 to 4 s each on 4 vCPUs (AMD EPYC), summing to 35 s.", "Its runs, timed or not, include those on the perfect crystal, and the semilocal search for the defect's structures."]}}